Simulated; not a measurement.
{"material": "rutile TiO₂ with 1 Al for Ti and 1 Cl for O in 8 formula units, in the lowest arrangement found, stress-free", "wanted": "its energy against competing phases", "series": ["rutile TiO₂ with 1 Al for Ti in 8 formula units, made neutral, in the lowest arrangement found, stress-free: what makes it neutral changes", "rutile TiO₂ with n times 1 Al for Ti and 1 Cl for O, in the lowest arrangement found, stress-free: the share changes", "rutile TiO₂ with 1 M for Ti and 1 Cl for O in 8 formula units, in the lowest arrangement found, stress-free: M changes"], "method": "Plane-wave PAW DFT in VASP 6.6.1 (a patched build, r10 and r13), at 0 K and without spin, in a neutral periodic cell, Ti₇AlO₁₅Cl. It has a cutoff of 600 eV, mostly the GW potentials, a correction for Pulay stress, and 16 k-points, moved a quarter of a step off Γ. The learned potential PET-MAD relaxed all 5 distinct arrangements of the added and missing atoms. It then searched for distortions from 184 shaken starts, and PBEsol relaxed its lowest 6 minima and went on from the lowest. The arrangements had two searches, of which the second and longer favoured symmetric ones, and replaced the first only if PBEsol put it 3 meV per formula unit lower. Each functional relaxed the atoms and the lattice itself, and went on downhill wherever a vibration at Γ was unstable, alone or with a strain, whose stiffness was taken from the learned potential. So only distortions with this cell's period were tried. PBEsol had put 3 other forms of the rutile cell, with up to 1.1% less volume, within 2 meV per formula unit of its own, so r²SCAN+rVV10 and the LDA then relaxed them too. Since the functionals then had different forms of the rutile cell, PBEsol relaxed another functional's form too. That gave no minimum of this phase over 0.5 meV per formula unit below the one that each functional already had, which may be such a form itself. Each functional's values are for the lowest minimum of this phase that it reached, to within 0.5 meV per formula unit, and any force constants that it takes from PBEsol are for PBEsol's own relaxation of that form or of its start. Each other phase has its own search and relaxations, in a cell and on a k-mesh of its own. The α-PbO₂-type and brookite cells had no test of their vibrations in DFT. HSE06's energies are for the r²SCAN+rVV10 structures, as PBEsol's on a fine k-mesh plus the hybrid's change from it on a coarse one. For the rutile cell it has the lower of two: on the form that r²SCAN+rVV10 kept, and on that functional's relaxation of the one that PBEsol had chosen.", "definitions": "A formula unit is that of the undoped host, TiO₂, with its share of any added or missing atoms. Energies have no zero-point or thermal part, and no surfaces. A cell's framework is the bonds of the cations on Ti's sites, up to 1.3 times each one's mean length. The cell counts as its phase while it keeps most of the ideal framework's bonds, gains few others, and keeps roughly its shape, so it may be tilted, distorted, or rebuilt around a dopant. Coordinations are Hoppe's effective ones.", "known_errors": ["Against measurements, where the first method is judged by marks that were set beforehand.", "The enthalpy from undoped rutile to anatase, brookite and α-PbO₂-type TiO₂, in r²SCAN+rVV10, PBEsol, the LDA and HSE06: 3 changes are off by 169%, 287%, 240% and 305% of their mean size (mark 50%); the sign is right in 0, 0, 0 and 0 of 3 (mark 100%). That misses.", "Every method here puts undoped anatase, brookite and α-PbO₂-type TiO₂ below rutile, though all three are measured to lie above it.", "In four cases, finer k-meshes moved these energies by up to 1.5 meV per formula unit (6% of that difference), and HSE06's by up to 4 meV (1% of that one).", "A doped cell is one arrangement, and not an average over them. So the arrangement, and the cell's shape, can decide the sign of a change, and of a trend with the share.", "The learned potential slightly favours polar forms. Of the first 135 cells that were searched again from another seed, two ended lower, by 1 and 4 meV per formula unit. "], "doubts": ["Some of these results are doubtful; see the notes after them."], "the anatase phase's energy over the rutile one's, in meV per formula unit": {"r²SCAN+rVV10": 56.2, "PBEsol": 5.3, "LDA": 31.1, "HSE06": -12.3, "methods_agree_on_the_sign": "no"}, "the α-PbO₂-type phase's energy over the rutile one's, in meV per formula unit": {"r²SCAN+rVV10": -4.9, "PBEsol": -1.8, "LDA": -8.2, "HSE06": 17.9, "methods_agree_on_the_sign": "no"}, "the brookite phase's energy over the rutile one's, in meV per formula unit": {"r²SCAN+rVV10": -18.2, "PBEsol": -37.0, "LDA": -28.9, "HSE06": -35.2, "methods_agree_on_the_sign": "yes"}, "changes": {"from": "rutile TiO₂, stress-free", "the anatase phase's energy over the rutile one's, in meV per formula unit": {"r²SCAN+rVV10": 60.5, "PBEsol": 68.1, "LDA": 65.7, "HSE06": 79.0, "methods_agree_on_the_sign": "yes"}, "the α-PbO₂-type phase's energy over the rutile one's, in meV per formula unit": {"r²SCAN+rVV10": 21.7, "PBEsol": 20.6, "LDA": 20.3, "HSE06": 24.1, "methods_agree_on_the_sign": "yes"}, "the brookite phase's energy over the rutile one's, in meV per formula unit": {"r²SCAN+rVV10": -2.5, "PBEsol": 4.3, "LDA": 2.5, "HSE06": 5.6, "methods_agree_on_the_sign": "no"}}, "each_phase_in_r²SCAN+rVV10": {"rutile": {"space_group": "Imm2", "a_b_c_A": [4.639, 4.639, 2.967], "volume_per_formula_unit_A3": 31.88, "mean_bond_A_and_coordination": {"Al": [1.903, 5.3], "Ti": [1.946, 5.5]}, "framework's_bonds": {"ideal": 48, "lost": 0, "new": 0}, "largest_shift_from_an_ideal_site_A": 0.35, "HSE06_gap_eV": 3.43}, "anatase": {"space_group": "P1", "a_b_c_A": [3.907, 3.742, 9.462], "volume_per_formula_unit_A3": 34.58, "mean_bond_A_and_coordination": {"Ti": [1.939, 5.5], "Al": [1.897, 5.2]}, "framework's_bonds": {"ideal": 48, "lost": 0, "new": 0}, "largest_shift_from_an_ideal_site_A": 0.62, "HSE06_gap_eV": 3.69}, "α-PbO₂-type": {"space_group": "P1", "a_b_c_A": [4.599, 5.57, 4.917], "volume_per_formula_unit_A3": 31.42, "mean_bond_A_and_coordination": {"Ti": [1.926, 5.0], "Al": [1.889, 5.3]}, "framework's_bonds": {"ideal": 48, "lost": 0, "new": 0}, "largest_shift_from_an_ideal_site_A": 0.37, "HSE06_gap_eV": 4.06}, "brookite": {"space_group": "P1", "a_b_c_A": [9.257, 5.547, 5.114], "volume_per_formula_unit_A3": 32.74, "mean_bond_A_and_coordination": {"Ti": [1.931, 5.3], "Al": [1.894, 5.2]}, "framework's_bonds": {"ideal": 48, "lost": 2, "new": 0}, "largest_shift_from_an_ideal_site_A": 0.42, "HSE06_gap_eV": 3.84}}, "notes_on_the_results": {"doubts": ["The rutile cell ends in another form in PBEsol than in r²SCAN+rVV10 and the LDA, so their values are for different structures, in which some distances differ by about 1.1 Å or more, even at one volume.", "HSE06's energy for the rutile cell isn't for the form that r²SCAN+rVV10 kept, but for another of that functional's relaxed forms, which HSE06 puts 5 meV per formula unit lower."]}, "run_times": ["a search with the learned potential PET-MAD, 4 runs (24 atoms): 73 to 128 s each on 16 vCPUs (AMD EPYC, Intel Xeon).", "a search with the learned potential PET-MAD, 4 runs (24 atoms): 96 to 220 s each on 32 vCPUs (AMD EPYC, Intel Xeon).", "PBEsol relaxation in VASP, 27 runs (24 atoms): 53 to 1,114 s each on 16 vCPUs (AMD EPYC, Intel Xeon).", "PBEsol forces on displaced atoms in VASP, 32 runs (24 atoms): 528 to 1,262 s each on 16 vCPUs (AMD EPYC, Intel Xeon).", "r²SCAN+rVV10 relaxation in VASP, 9 runs (24 atoms): 315 to 1,607 s each on 16 vCPUs (AMD EPYC, Intel Xeon).", "PBEsol permittivity and Born charges by perturbation theory in VASP, 5 runs (24 atoms): 448 to 1,262 s each on 16 vCPUs (AMD EPYC, Intel Xeon).", "r²SCAN+rVV10 forces on displaced atoms in VASP, 15 runs (24 atoms): 541 to 983 s each on 16 vCPUs (AMD EPYC, Intel Xeon).", "LDA relaxation in VASP, 8 runs (24 atoms): 72 to 710 s each on 16 vCPUs (AMD EPYC, Intel Xeon).", "LDA forces on displaced atoms in VASP, 12 runs (24 atoms): 71 to 976 s each on 16 vCPUs (AMD EPYC, Intel Xeon).", "r²SCAN+rVV10 relaxation under constant forces in VASP, 4 runs (24 atoms): 870 to 1,727 s each on 16 vCPUs (AMD EPYC, Intel Xeon).", "r²SCAN+rVV10 levels on a fine mesh in VASP (24 atoms): 592 s on 16 vCPUs (AMD EPYC).", "PBEsol relaxation under constant forces in VASP, 2 runs (24 atoms): 190 to 343 s each on 16 vCPUs (AMD EPYC, Intel Xeon).", "PBEsol levels on a fine mesh in VASP, 6 runs (24 atoms): 143 to 316 s each on 16 vCPUs (AMD EPYC, Intel Xeon).", "LDA permittivity and Born charges by perturbation theory in VASP (24 atoms): 1,646 s on 16 vCPUs (Intel Xeon).", "LDA relaxation under constant forces in VASP, 2 runs (24 atoms): 343 to 489 s each on 16 vCPUs (AMD EPYC).", "LDA levels on a fine mesh in VASP (24 atoms): 262 s on 16 vCPUs (AMD EPYC).", "HSE06 single point in VASP, 5 runs (24 atoms): 452 to 670 s each on 32 vCPUs (AMD EPYC, Intel Xeon).", "dielectric-dependent hybrid single point in VASP (24 atoms): 543 s on 32 vCPUs (AMD EPYC)."]}